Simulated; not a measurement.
{"formula": "RbLuMnSe3", "space_group": "Cmcm", "property": "refractive index and optical absorption", "method": {"name": "r²SCAN+rVV10 by independent particles, moved to HSE06's gap, without excitons, local fields, phonons or spin–orbit coupling", "program": "dft", "known_error": "We have no test on magnets, and in our tests on 54 other crystals with direct gaps over 1.2 eV, it missed the refractive index measured below the gap by 3% on average."}, "notes": ["In a magnet one shift for all transitions is crude, and those within an ion's own shell, which colour many such crystals, are missing.", "The onsets share the error of HSE06's gap. In our tests on eight chalcogenides of divalent manganese, HSE06 missed the measured gap by 0.3 eV on average, and was about 1 eV too narrow in the one oxide.", "The remaining notes are on the crystal's structure and ground state.", "Without a U, the gap in r²SCAN+rVV10 of a compound with moments on an open d shell can be several times too narrow.", "r²SCAN+rVV10 can choose the wrong magnetic order, or give one to a crystal that really has none."], "structure": {"cell": {"a": 4.088, "b": 15.054, "c": 10.779}, "sites": [["Rb", "4c", 0, 0.2576, 0.25], ["Lu", "4a", 0, 0, 0], ["Mn", "4c", 0, 0.5396, 0.25], ["Se", "4c", 0, 0.9407, 0.25], ["Se", "8f", 0, 0.3765, 0.553]], "relaxed_in": "r²SCAN+rVV10", "starting_structure": "a calculated one, made by putting other elements into a structure from the Materials Project or the Crystallography Open Database and relaxing it with the learned potential PET-OMat"}, "values": {"refractive_index_at_long_wavelengths": 2.29, "electronic_permittivity": 5.25, "refractive_index_at_589_nm": 2.43, "refractive_index_at_589_nm_by_polarisation": {"along a": 2.49, "along b": 2.27, "along c": 2.53}, "birefringence_at_long_wavelengths": 0.189, "birefringence_at_589_nm": 0.265, "abbe_number": 11, "onset_of_direct_absorption_at_1_per_μm_eV": 3.24, "onset_above_band_gap_eV": 0.22, "onset_of_direct_absorption_at_10_per_μm_eV": 3.33, "direct_absorption_at_589_nm_per_μm": 0, "efficiency_of_an_ideal_solar_cell_0.5_μm_thick_by_direct_absorption_percent": 2.6}, "ground_state": {"method": "r²SCAN+rVV10", "program": "dft", "energy_above_hull_meV_per_atom": 0, "magnetic_order": "antiferromagnetic"}, "notes_on_the_results": {"notes": ["Every transition is moved up by 0.92 eV, which makes the least direct gap 3.10 eV, as in HSE06. The band gap in HSE06 is 3.03 eV, and without phonons nothing is absorbed between the two.", "The transition across r²SCAN+rVV10's least direct gap is forbidden or nearly so: its Kane energy 2|p|²/m is under 0.01 eV. The first transition at that point whose mean Kane energy is 1 eV or more lies 0.96 eV higher.", "Some polarisation reaches 1 per μm at 3.23 eV, and at 3.39 eV all of them do, a spread of 0.16 eV. By axis, it is first reached at 3.24 eV along a, 3.39 eV along b and 3.23 eV along c.", "Up to 10 eV, the mean ε₂, smoothed by 0.1 eV, has 5 peaks, of which the lowest in energy and the most prominent are 5.3 at 3.8 eV, 4.6 at 4.3 eV, 5.8 at 5.6 eV and 6.6 at 8.6 eV.", "Sunlight (AM1.5G) offers 1.7 mA/cm² above the band gap of 3.03 eV, of which a film 500 nm thick on a mirror, with no reflection at its front, absorbs 1.0 by direct transitions. With only the radiative loss of a perfect absorber with that gap, a film's efficiency would be 2.6%."]}, "run_times": {"this_property": ["HSE06 single point with band energies (24 atoms, 12 k-points, bands at 10 k-points, spin-polarised): 4.3 min on 32 vCPUs (Intel Xeon).", "r²SCAN+rVV10 single point with independent-particle optics (24 atoms, 60 k-points, 352 bands, k·p interpolation between the k-points, spin-polarised): 8.8 min on 16 vCPUs (Intel Xeon).", "r²SCAN+rVV10 single point with independent-particle optics (24 atoms, 60 k-points, 1 k-point for the optics, 84 empty bands, spin-polarised): 2.5 min on 16 vCPUs (Intel Xeon).", "Together these used 5.3 vCPU-hours."]}}